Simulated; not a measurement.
{"step": "MoO(OH)* → Mo(OH)* + O*", "face": "β-Mo₂N(001)", "about": "Part of a network of reactions for the thermal atomic layer deposition of Mo2N on itself. The slab was cut from the crystal at rev-vdW-DF2's lattice (a = 4.244, c = 7.987 Å), and is 10.3 Å thick, with its lowest 67% of atoms held and Mo and N outermost. In rev-vdW-DF2 it had the lowest surface energy of 12 endings with the film's own formula, of 8 low-index faces that aren't polar, each in its smallest cell. In rev-vdW-DF2's tests of this slab with Cl, CO and an adatom, a finer k-mesh than the energies' moved an energy of adsorption by up to 0.03 eV (1.3%), a wider cell (where the site was the same) by 0.01 eV (0.4%), and more held layers by 0.01 eV (0.6%), where the percentages are of those energies' mean size. In rev-vdW-DF2 3.5% of the bulk crystal's phonon modes are imaginary, down to 125i cm⁻¹, so it may distort, though this slab didn't. By that functional's static energies this ending would take up more N wherever the film is stable, so a lone fragment here binds to a face that would probably be partly covered. Vibrations are taken on a rigid slab, so by the reduced mass the stretch of a bond to one of its N, other than H's, can be a quarter or more too low. The film is taken to be this form of the crystal, though it may grow in another, or be amorphous.", "method": "Plane-wave PAW DFT in our DFT code. rev-vdW-DF2 made the structures and vibrations, from starts that learned potentials proposed, and r²SCAN+rVV10, optB88-vdW and RPBE are single points on those structures. optB88-vdW is close kin to rev-vdW-DF2, so their agreement shows little, and RPBE has no dispersion, so it binds large fragments too weakly. A star marks what is adsorbed. Each fragment is alone in its cell on a clean face, where a film that grows is crowded and rough. Energies are electronic, with no zero-point energy unless they say so. The slab is Mo72N36, with its lowest 72 atoms held, in a cell of 1.08 nm² by 27.5 Å, with a dipole correction. Its k-mesh is 2×2 shifted for structures and 3×3 shifted for energies, which are extrapolated from a Gaussian smearing of 0.2 eV. Each energy had a search for lower electronic states. rev-vdW-DF2's also tested for a magnet, and the other methods have spin only where it found one. Wavenumbers are with the slab held still, so by the reduced mass the stretch of a bond to one of its atoms is too low, by up to about half where that atom is much the lighter. Reactants and products are each at their lowest found, and apart, from runs that aren't among those timed here. Atoms count as bonded within 1.22 times the sum of their covalent radii plus 0.1 Å, and hollows of different stacking aren't told apart.", "search": "The learned potential PET-MAD began 18 scans and 40 guesses with the bonds half made, and refined the lowest, which it also tried at 24 other places. Another learned potential climbed from 32 copies of the lowest tops. DFT tried 3 of the lowest paths, and a lower one may exist. Moves between sites and conformers are taken to be faster than the step. One calculator jumped between all these structures, which is the likely cause of any warning on its trajectory's energy.", "known_errors": ["Against 15 barriers of small molecules on Ru, Rh, Ir and NiAl, derived from measurements (three are those of functionals that match molecular beams, one of them RPBE), the mean absolute error was 0.41 eV (46% of the mean size) in rev-vdW-DF2, 0.50 (55%) in r²SCAN+rVV10, 0.35 (39%) in optB88-vdW and 0.16 (18%) in RPBE. On average rev-vdW-DF2 put the 7 from the gas 0.56 eV (77%) too low, the 5 splittings on the surface 0.29 eV (31%) too low and the 3 recombinations 0.28 eV (22%) too high. In rev-vdW-DF2, 29 differences between them of over 0.2 eV (0.87 on average) were 58% off, and 86% had the right sign. So rev-vdW-DF2 missed our pass mark (0.2 eV and 25%, with differences under 50% off and 85% right in sign). RPBE met it. Trends between faces are barely tested. No measured case had a halogen, a precursor or a large ligand, or was on Mo or a silicide.", "In all 26 whole reactions that were checked against tabulated enthalpies (of metal halides, carbonyls and RuO₄), all four methods put the way from the gaseous precursor to the film too far uphill, by a mean 1.6 to 1.9 eV a molecule (47% to 57% of the mean size). Their spread doesn't show this error, and how it's shared among the steps is unknown.", "A random 162 steps were searched again on PET-MAD alone, about three times as hard and from another seed. In rev-vdW-DF2 its top was over 0.1 eV lower (about 14% of a typical barrier) in 24, and that much higher in 11. Only 10 of the lower ones were converged saddles that lead to the products, and those were at most 0.5 eV lower.", "As a test of the program alone, VASP made r²SCAN+rVV10 single points on the same structures for 1099 steps of smaller fragments without spin. Its barriers differed from our DFT code's by a mean 0.004 eV (0.6% of their mean size), and by at most 0.03."], "outcome": "The top is a saddle that was converged on DFT's forces, with a negative curvature along its mode. DFT relaxations from its two sides gave the structures before and after it. Those could stop at 0.05 eV/Å, so either may be a shelf and no true minimum.", "top_above_the_reactants_eV": {"rev-vdW-DF2": 1.93, "r²SCAN+rVV10": 2.01, "optB88-vdW": 1.88, "RPBE": 1.58, "range": "0.43 eV, 23% of their mean size (0.13 eV without RPBE)"}, "reaction_energy_eV": {"rev-vdW-DF2": 1.43, "r²SCAN+rVV10": 1.56, "optB88-vdW": 1.41, "RPBE": 1.33, "range": "0.23 eV, 16% of their mean size (0.15 eV without RPBE)", "signs": "agree"}, "rates": {"about": "By transition-state theory, at kT/h over the highest in free energy of the top and the two sides, with no tunnelling, diffusion or count of equivalent paths. Where two fragments meet, a constant is per site, and is to be multiplied by both coverages. The adsorbate's atoms vibrate harmonically on a rigid slab, with imaginary modes and those under 50 cm⁻¹ raised to that, which understates the entropy of what is loosely bound.", "°C": [200, 300, 400], "forward": {"rev-vdW-DF2_zero_point_change_to_the_top_eV": -0.05, "rev-vdW-DF2_prefactor_over_the_top_at_300_°C_per_s": "6.9e+13", "log10_rate_constant_per_s": {"rev-vdW-DF2": [-6.2, -2.6, -0.1], "r²SCAN+rVV10": [-7.1, -3.4, -0.8], "optB88-vdW": [-5.7, -2.2, 0.2], "RPBE": [-2.5, 0.4, 2.5], "range": [4.6, 3.8, 3.3], "range_without_RPBE": [1.4, 1.2, 1.0]}}, "backward": {"rev-vdW-DF2_zero_point_change_to_the_top_eV": 0.01, "rev-vdW-DF2_prefactor_over_the_top_at_300_°C_per_s": "3.0e+12", "log10_rate_constant_per_s": {"rev-vdW-DF2": [7.1, 8.1, 8.7], "r²SCAN+rVV10": [7.6, 8.4, 9.0], "optB88-vdW": [7.5, 8.3, 8.9], "RPBE": [9.8, 10.2, 10.6], "range": [2.7, 2.1, 1.9], "range_without_RPBE": [0.5, 0.3, 0.3]}}}, "in_rev-vdW-DF2": {"apart": {"MoO(OH)*": "Mo to 4 Mo; O to 1 Mo (×2)", "Mo(OH)*": "Mo to 5 Mo", "O*": "O to 3 Mo"}, "along_the_path": {"before": {"eV_against_the_top_on_the_structures_mesh": -1.91, "parting_Mo1–O4_Å": 1.82, "bonded": "Mo to 4 Mo; O to 1 Mo (×2)"}, "top": {"eV_against_the_top_on_the_structures_mesh": 0.0, "parting_Mo1–O4_Å": 2.82, "bonded": "Mo to 5 Mo; O to 1 Mo"}, "after": {"eV_against_the_top_on_the_structures_mesh": -0.49, "parting_Mo1–O4_Å": 3.71, "bonded": "Mo to 5 Mo; O to 2 Mo"}}, "at_the_top": {"bonds_to_the_slab_Å": {"Mo1–Mo(s)": [2.44, 2.63, 2.63, 2.71, 3.45], "O4–Mo(s)": [1.73]}, "own_bonds_Å": {"Mo1–O2": 1.91, "O2–H3": 0.97}, "bader_charge_e": -0.7, "bader_charges_e": {"Mo1": 0.67, "O2": -1.1, "H3": 0.56, "O4": -0.83}, "work_function_eV": {"clean": 4.15, "with_it": 4.52}, "d_band_centre_of_the_bonded_atoms_when_clean_eV": -0.33, "largest_move_of_a_slab_atom_Å": 0.44, "wavenumbers_cm-1": "75i 66 77 150 163 182 190 213 527 647 788 3684", "structure_Å": "Mo1 0.00 0.00 1.36; O2 0.29 0.30 3.22; H3 -0.20 -0.20 3.90; O4 -1.98 -1.96 1.77; Mo(s) -0.12 -0.12 -2.09; Mo(s) -1.70 -1.69 0.09; Mo(s) 1.30 1.29 -0.25; Mo(s) -1.66 1.28 -0.23; Mo(s) 1.27 -1.67 -0.23"}}, "run_times": ["a search for a fragment's poses with the learned potential PET-MAD (112 atoms): 1,250 s on 16 vCPUs (AMD EPYC).", "a search for a step's saddles with the learned potential PET-MAD (112 atoms): 1,312 s on 16 vCPUs (Intel Xeon).", "rev-vdW-DF2 search for a saddle and its ends in our DFT code, with the learned potential PET-MAD choosing the steps, 2 runs (112 atoms): 896 to 1,806 s each on 16 vCPUs (AMD EPYC, Intel Xeon).", "rev-vdW-DF2 relaxation of a slab in our DFT code (108 atoms): 56 s on 16 vCPUs (AMD EPYC).", "rev-vdW-DF2 single point on a slab in our DFT code, with a search for lower electronic states, 3 runs (108 to 112 atoms): 31 to 1,487 s each on 16 vCPUs (AMD EPYC, Intel Xeon).", "r²SCAN+rVV10 single point on a slab in our DFT code, with a search for lower electronic states, 2 runs (108 to 112 atoms): 227 to 624 s each on 16 vCPUs (AMD EPYC, Intel Xeon).", "optB88-vdW single point on a slab in our DFT code, with a search for lower electronic states, 2 runs (108 to 112 atoms): 95 to 172 s each on 16 vCPUs (Intel Xeon).", "RPBE single point on a slab in our DFT code, with a search for lower electronic states, 2 runs (108 to 112 atoms): 98 to 122 s each on 16 vCPUs (Intel Xeon).", "searches for saddles and their ends with a learned potential, and not DFT (112 atoms): 26 s on one shared H100.", "rev-vdW-DF2 force constants of an adsorbate by finite differences in our DFT code (112 atoms): 585 s on 16 vCPUs (AMD EPYC)."]}